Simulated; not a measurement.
{"formula": "GaNb4Se4S4", "space_group": "F-43m", "property": "magnetic moments under pressure", "method": {"name": "r²SCAN, from cells of slightly less and more volume with the shape and atoms relaxed, at 0 K", "program": "dft", "known_error": "In our tests of r²SCAN on three strongly magnetic metals, the net moment's fall with pressure was within 12% of the measured one in two of them, but three times too small in YFe₂, and in 29 crystals whose d ln m/d ln V was 1 or more, another meta-GGA found no magnetic order in half, and typically differed by a factor of two in the rest."}, "caution": "Some of these results are doubtful; see the notes after them.", "structure": {"cell": {"a": 10.371}, "sites": [["Ga", "4a", 0, 0, 0], ["Nb", "16e", 0.3985, 0.3985, 0.3985], ["Se", "16e", 0.1339, 0.1339, 0.1339], ["S", "16e", 0.6282, 0.6282, 0.6282]], "relaxed_in": "r²SCAN", "starting_structure": "a calculated one from the Open Quantum Materials Database"}, "values": {"log_moment_slope_with_log_volume": null, "hydrostatic_bulk_modulus_GPa": 71.1}, "ground_state": {"method": "r²SCAN", "program": "dft", "energy_above_hull_meV_per_atom": 18, "magnetic_order": "ferromagnetic", "kind_of_order_is_decided_in_this_method": false}, "notes_on_the_results": {"notes": ["With 2% less and more volume (steps of 0.02 in ln V), and the shape and atoms relaxed, in the same magnetic order, the pressure changes by +1.48 and −1.36 GPa, which is a bulk modulus of 71.1 GPa.", "The integral of the spin density's size, which is 0.08 μB per atom, changes by −16.33% when squeezed and by +7.06% when stretched. Those make no single slope, as where the spin state changes. The squeezed side alone gives a d ln m/d ln V of 8.16 and the stretched side 3.53, and neither counts as a result.", "A small strain leads to a lower energy, so the structure may be unstable, and these results are for it with its symmetry kept.", "The remaining notes are on the crystal's structure and ground state.", "The magnetic order is undecided, since the lowest states are too close to rank with confidence. DFT often gives a metal weak moments that the real one lacks, so this one's may not be real.", "The ground state's Fermi level lies about 0.3 eV above a gap of about 0.3 eV, with 1 electron between them for every 13 atoms."]}, "run_times": {"this_property": ["r²SCAN relaxation in a fixed cell, 3 runs (13 atoms, 7×7×7 k-mesh, spin-polarised): from 13 s (1 step) to 42 s (4 steps) on 16 vCPUs (AMD EPYC), summing to 87 s."]}}